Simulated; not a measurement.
{"formula": "Ag4(SO4)Te", "space_group": "P2_13", "property": "phonon spectrum", "method": {"name": "harmonic phonons by finite displacements in r²SCAN", "program": "The DFT code for the forces and phonopy 4.13 for the interpolation, with our own scripts for the force constants and sums", "known_error": "In our tests of r²SCAN on insulators without moments, the highest optical frequency at Γ, without any longitudinal shift, was typically 1.3% from the measured one (91 crystals) and the entropy at 298 K 1.2% (62), with nine in ten within about 6 and 4%, but one soft polar mode was 30% too low."}, "notes": ["The force constants are from frozen waves at 4 distinct wavevectors, on a superlattice that is at least 17 Å across.", "The LO–TO splitting is from Born charges and ε∞ found by perturbation theory with r²SCAN.", "The optical frequencies at Γ are without the shift of the longitudinal modes.", "The sums over the modes are given whether or not the crystal survives to each temperature, and leave out anharmonicity and thermal expansion.", "An instability between the calculated wavevectors could be missed, as could a weak one to a uniform strain.", "The Debye temperature is that of a Debye spectrum with the same mean frequency, and can lie far from the usual one, which rests on the sound waves.", "The dispersion's lines are in the reciprocal axes of the conventional cell, and run from Γ up to the wave that doubles the primitive cell. A point with * is interpolated, which is least sure for the lowest branches, and can make a real mode imaginary. At ζ = 0 the longitudinal modes have their shift for that direction. Only the lowest and the highest modes are listed, and … stands for the rest.", "The values leave out spin–orbit coupling.", "The remaining notes are on the crystal's structure and ground state.", "r²SCAN puts Cu's and Ag's filled d levels too high, so such a compound's gap is typically 0.8 to 1.5 eV too narrow, and can close."], "caution": "The crystal's structure or ground state is in some doubt; see the notes after the results.", "structure": {"cell": {"a": 8.741}, "sites": [["Ag", "4a", -0.0093, -0.0093, -0.0093], ["Ag", "12b", 0.0256, 0.0976, 0.2919], ["Te", "4a", 0.6791, 0.6791, 0.6791], ["S", "4a", 0.3737, 0.3737, 0.3737], ["O", "4a", 0.2769, 0.2769, 0.2769], ["O", "12b", 0.0395, 0.5127, 0.7799]], "relaxed_in": "r²SCAN", "starting_structure": "a calculated one from the Materials Project"}, "values": {"has_imaginary_modes": false, "highest_frequency_cm-1": 1140, "optical_frequencies_at_gamma_cm-1": [29, 29, 29, 33, 33, 40, 41, 41, 41, 43, 46, 46, 46, 46, 46, 51, 51, 51, 57, 57, 57, 63, 63, 73, 77, 77, 77, 81, 81, 81, 85, 85, 87, 87, 87, 93, 93, 93, 98, 98, 98, 107, 107, 107, 110, 118, 118, 118, 120, 120, 120, 122, 122, 122, 122, 122, 142, 145, 145, 145, 149, 149, 149, 151, 152, 152, 163, 163, 163, 174, 174, 174, 174, 174, 180, 180, 180, 189, 195, 195, 195, 438, 438, 438, 438, 438, 441, 441, 441, 578, 578, 578, 579, 579, 579, 579, 579, 612, 612, 612, 613, 954, 954, 954, 956, 1020, 1020, 1020, 1021, 1021, 1043, 1043, 1043, 1120, 1127, 1127, 1127], "highest_longitudinal_frequency_at_gamma_cm-1": 1140, "frequencies_at_zone_boundary_cm-1": {"M": [25, 25, 26, 26, 33, 33, 35, 35, 39, 39, 41, 41, 42, 42, 46, 46, 53, 53, 57, 57, 58, 58, 65, 65, 66, 66, 71, 71, 77, 77, 81, 81, 85, 85, 86, 86, 88, 88, 90, 90, 92, 92, 98, 98, 105, 105, 108, 108, 114, 114, 114, 114, 122, 122, 124, 124, 129, 129, 133, 133, 142, 142, 144, 144, 151, 151, 152, 152, 159, 159, 160, 160, 172, 172, 173, 173, 179, 179, 184, 184, 194, 194, 201, 201, 438, 438, 438, 438, 439, 439, 440, 440, 578, 578, 578, 578, 579, 579, 581, 581, 612, 612, 613, 613, 955, 955, 955, 955, 1018, 1018, 1020, 1020, 1034, 1034, 1053, 1053, 1124, 1124, 1135, 1135], "X": [26, 26, 27, 27, 28, 28, 33, 33, 34, 34, 40, 40, 42, 42, 50, 50, 52, 52, 54, 54, 56, 56, 59, 59, 63, 63, 73, 73, 81, 81, 82, 82, 83, 83, 87, 87, 89, 89, 92, 92, 94, 94, 101, 101, 102, 102, 104, 104, 113, 113, 117, 117, 122, 122, 123, 123, 129, 129, 133, 133, 142, 142, 145, 145, 148, 148, 155, 155, 160, 160, 161, 161, 172, 172, 175, 175, 178, 178, 186, 186, 193, 193, 197, 197, 438, 438, 439, 439, 439, 439, 441, 441, 578, 578, 578, 578, 580, 580, 580, 580, 612, 612, 613, 613, 954, 954, 956, 956, 1019, 1019, 1021, 1021, 1034, 1034, 1050, 1050, 1123, 1123, 1135, 1135], "R": [32, 32, 32, 32, 33, 33, 33, 33, 45, 45, 45, 45, 46, 46, 46, 46, 52, 52, 52, 52, 59, 59, 59, 59, 66, 66, 66, 66, 81, 81, 81, 81, 82, 82, 82, 82, 93, 93, 93, 93, 93, 93, 93, 93, 108, 108, 108, 108, 118, 118, 118, 118, 120, 120, 120, 120, 130, 130, 130, 130, 141, 141, 141, 141, 151, 151, 151, 151, 157, 157, 157, 157, 176, 176, 176, 176, 180, 180, 180, 180, 198, 198, 198, 198, 438, 438, 438, 438, 439, 439, 439, 439, 578, 578, 578, 578, 580, 580, 580, 580, 613, 613, 613, 613, 955, 955, 955, 955, 1018, 1018, 1018, 1018, 1044, 1044, 1044, 1044, 1130, 1130, 1130, 1130]}, "dispersion_cm-1": {"(ζ, 0, 0)": {"ζ = 0": [0, 0, 0, 29, 29, 29, 33, 33, 40, 41, 41, 41, 43, 46, 46, 46, 46, 46, 51, 51, 51, 57, 57, 57, 63, 63, 73, 77, 77, 77, 81, 81, "…", 1043, 1043, 1053, 1120, 1127, 1127, 1140], "ζ = 1/4*": [14, 14, 23, 29, 31, 31, 33, 34, 38, 38, 40, 41, 42, 44, 44, 48, "…", 1052, 1121, 1125, 1131, 1138], "ζ = 1/2": [26, 26, 27, 27, 28, 28, 33, 33, 34, 34, 40, 40, 42, 42, 50, 50, 52, 52, 54, 54, 56, 56, 59, 59, 63, 63, 73, 73, 81, 81, "…", 1021, 1021, 1034, 1034, 1050, 1050, 1123, 1123, 1135, 1135]}, "(ζ, ζ, 0)": {"ζ = 0": [0, 0, 0, 29, 29, 29, 33, 33, 40, 41, 41, 41, 43, 46, 46, 46, 46, 46, 51, 51, 51, 57, 57, 57, 63, 63, 73, 77, 77, 77, 81, 81, "…", 1043, 1043, 1053, 1120, 1127, 1127, 1140], "ζ = 1/4*": [18, 19, 27, 29, 30, 33, 34, 36, 37, 38, 40, 40, 42, 44, 46, "…", 1053, 1122, 1125, 1132, 1137], "ζ = 1/2": [25, 25, 26, 26, 33, 33, 35, 35, 39, 39, 41, 41, 42, 42, 46, 46, 53, 53, 57, 57, 58, 58, 65, 65, 66, 66, 71, 71, 77, 77, "…", 1020, 1020, 1033, 1033, 1053, 1053, 1124, 1124, 1135, 1135]}, "(ζ, ζ, ζ)": {"ζ = 0": [0, 0, 0, 29, 29, 29, 33, 33, 40, 41, 41, 41, 43, 46, 46, 46, 46, 46, 51, 51, 51, 57, 57, 57, 63, 63, 73, 77, 77, 77, 81, 81, "…", 1043, 1043, 1053, 1120, 1127, 1127, 1140], "ζ = 1/4*": [21, 23, 28, 30, 30, 32, 36, 37, 37, 40, 40, 41, 41, 45, 47, "…", 1052, 1123, 1125, 1133, 1136], "ζ = 1/2": [32, 32, 32, 32, 33, 33, 33, 33, 45, 45, 45, 45, 46, 46, 46, 46, 52, 52, 52, 52, 59, 59, 59, 59, 66, 66, 66, 66, 81, 81, 81, 81, 82, 82, 82, 82, 93, 93, 93, 93, 93, 93, 93, 93, 108, 108, 108, 108, 118, 118, 118, 118, 119, 119, 119, 119, 130, 130, 130, 130, "…", 613, 613, 613, 613, 955, 955, 955, 955, 1018, 1018, 1018, 1018, 1044, 1044, 1044, 1044, 1130, 1130, 1130, 1130]}}, "density_of_states": {"bin_width_cm-1": 100, "percent_of_modes": [36, 34, 0, 0, 7, 7, 3, 0, 0, 3, 7, 3]}, "mean_frequency_cm-1": 298, "mean_frequency_by_element_cm-1": {"Ag": 87, "Te": 109, "S": 648, "O": 469}, "debye_temperature_of_the_mean_frequency_K": 572, "widest_gap_cm-1": 339, "branch_groups": [{"branches": 72, "range_cm-1": [0, 164], "kinetic_energy_percent": {"Ag": 63, "O": 17, "Te": 16}}, {"branches": 12, "range_cm-1": [171, 201], "kinetic_energy_percent": {"O": 63, "Ag": 22, "S": 11}}, {"branches": 8, "range_cm-1": [438, 442], "kinetic_energy_percent": {"O": 99}}, {"branches": 8, "range_cm-1": [577, 581], "kinetic_energy_percent": {"O": 77, "S": 23}}, {"branches": 4, "range_cm-1": [612, 615], "kinetic_energy_percent": {"O": 78, "S": 22}}, {"branches": 4, "range_cm-1": [954, 956], "kinetic_energy_percent": {"O": 99}}, {"branches": 8, "range_cm-1": [1018, 1053], "kinetic_energy_percent": {"O": 56, "S": 44}}, {"branches": 4, "range_cm-1": [1120, 1140], "kinetic_energy_percent": {"O": 56, "S": 44}}], "zero_point_energy_meV_per_atom": 55.5, "vibrational_free_energy_meV_per_atom": {"50 K": 54, "100 K": 48, "200 K": 27, "298 K": -4, "600 K": -137, "1000 K": -367}, "vibrational_entropy_J_per_K_mol_atoms": {"50 K": 6.7, "100 K": 15.1, "200 K": 26.4, "298 K": 34.0, "600 K": 49.1, "1000 K": 61.2}, "isochoric_heat_capacity_J_per_K_mol_atoms": {"50 K": 9.4, "100 K": 14.4, "200 K": 18.1, "298 K": 20.1, "600 K": 23.0, "1000 K": 24.2}, "isochoric_specific_heat_at_298_K_J_per_g_K": 0.307, "mean_on_site_force_constant_N_per_m": {"Ag": 63, "Te": 105, "S": 1113, "O": 321}, "rms_displacement_along_one_axis_at_298_K_Å": {"Ag": 0.154, "Te": 0.123, "S": 0.113, "O": 0.152}, "rms_displacement_along_one_axis_at_0_K_Å": {"Ag": 0.05, "Te": 0.041, "S": 0.047, "O": 0.071}}, "ground_state": {"method": "r²SCAN", "program": "dft", "energy_above_hull_meV_per_atom": 0, "magnetic_order": "none"}, "notes_on_the_results": {"notes": ["The zone's boundary is listed only where a wave doubles the cell. The softest mode there has 81% of its kinetic energy on Ag and 16% on Te. Ag moves furthest.", "The remaining notes are on the crystal's structure and ground state.", "The crystal's relaxation moved far from the starting structure."]}, "run_times": {"this_property": ["r²SCAN single point (40 atoms, 32 k-points): 70 s on 4 vCPUs (AMD EPYC).", "r²SCAN single point, 91 runs: from 35 s (40 atoms, 32 k-points) to 2.9 min (80 atoms, 16 k-points) on 16 vCPUs (AMD EPYC), summing to 2.7 h.", "r²SCAN DFPT permittivity and Born charges with their ground state (40 atoms, 32 k-points, further k-points of its own for the field's response): 2.0 min on 16 vCPUs (AMD EPYC).", "phonopy, phonon spectrum and thermal properties from given force constants (40 atoms): 9 s on 4 vCPUs (Intel Xeon).", "phonopy, phonon density of states from given force constants (40 atoms): 2 s on 4 vCPUs (Intel Xeon).", "phonopy, phonon dispersion from given force constants (40 atoms): 3 s on 4 vCPUs (Intel Xeon).", "Together these used 44 vCPU-hours."]}}